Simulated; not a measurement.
{"step": "Al(C2H5)(Cp)* → Al(Cp)* + C2H5*", "abbreviations": {"Cp": "cyclopentadienyl, C5H5"}, "face": "RuAl(110)", "about": "Part of a network of reactions for the thermal atomic layer deposition of RuAl on itself. The slab was cut from the crystal at rev-vdW-DF2's lattice (a = 2.993 Å), and is 6.3 Å thick, with its lowest 50% of atoms held and Al and Ru outermost. In rev-vdW-DF2 its surface energy is 42% above that of the lowest face that was tried, (100), at chemical potentials midway between those of the film's equilibria with its two neighbouring solids. In rev-vdW-DF2's tests of this slab with Cl, CO and an adatom, a finer k-mesh than the energies' moved an energy of adsorption by up to 0.007 eV (0.4%), a wider cell (where the site was the same) by 0.01 eV (0.6%), and more held layers by 0.05 eV (2.7%), where the percentages are of those energies' mean size. The clean slab has no moment in rev-vdW-DF2, but r²SCAN+rVV10 has a magnetic state that is 1 meV an atom lower, which isn't used.", "method": "Plane-wave PAW DFT in our DFT code. rev-vdW-DF2 made the structures and vibrations, from starts that learned potentials proposed, and r²SCAN+rVV10, optB88-vdW and RPBE are single points on those structures. optB88-vdW is close kin to rev-vdW-DF2, so their agreement shows little, and RPBE has no dispersion, so it binds large fragments too weakly. A star marks what is adsorbed. Each fragment is alone in its cell on a clean face, where a film that grows is crowded and rough. Energies are electronic, with no zero-point energy unless they say so. The slab is Al32Ru32, with its lowest 32 atoms held, in a cell of 1.01 nm² by 25 Å, with a dipole correction. Its k-mesh is 2×2 shifted for structures and 3×3 for energies, which are extrapolated from a Gaussian smearing of 0.2 eV. Each energy had a search for lower electronic states. rev-vdW-DF2's also tested for a magnet, and the other methods have spin only where it found one. Wavenumbers are with the slab held still, so by the reduced mass the stretch of a bond to one of its atoms is too low, by up to about half where that atom is much the lighter. Reactants and products are each at their lowest found, and apart, from runs that aren't among those timed here. Atoms count as bonded within 1.22 times the sum of their covalent radii plus 0.1 Å, and hollows of different stacking aren't told apart.", "search": "The learned potential PET-MAD began 18 scans and 40 guesses with the bonds half made, and refined the lowest, which it also tried at 24 other places. Another learned potential climbed from 32 copies of the lowest tops. DFT tried 2 of the lowest paths, and a lower one may exist. Moves between sites and conformers are taken to be faster than the step. One calculator jumped between all these structures, which is the likely cause of any warning on its trajectory's energy.", "known_errors": ["Against 15 barriers of small molecules on Ru, Rh, Ir and NiAl, derived from measurements (three are those of functionals that match molecular beams, one of them RPBE), the mean absolute error was 0.41 eV (46% of the mean size) in rev-vdW-DF2, 0.50 (55%) in r²SCAN+rVV10, 0.35 (39%) in optB88-vdW and 0.16 (18%) in RPBE. On average rev-vdW-DF2 put the 7 from the gas 0.56 eV (77%) too low, the 5 splittings on the surface 0.29 eV (31%) too low and the 3 recombinations 0.28 eV (22%) too high. In rev-vdW-DF2, 29 differences between them of over 0.2 eV (0.87 on average) were 58% off, and 86% had the right sign. So rev-vdW-DF2 missed our pass mark (0.2 eV and 25%, with differences under 50% off and 85% right in sign). RPBE met it. Trends between faces are barely tested. No measured case had a halogen, a precursor or a large ligand, or was on Mo or a silicide.", "In all 26 whole reactions that were checked against tabulated enthalpies (of metal halides, carbonyls and RuO₄), all four methods put the way from the gaseous precursor to the film too far uphill, by a mean 1.6 to 1.9 eV a molecule (47% to 57% of the mean size). Their spread doesn't show this error, and how it's shared among the steps is unknown.", "A random 162 steps were searched again on PET-MAD alone, about three times as hard and from another seed. In rev-vdW-DF2 its top was over 0.1 eV lower (about 14% of a typical barrier) in 24, and that much higher in 11. Only 10 of the lower ones were converged saddles that lead to the products, and those were at most 0.5 eV lower.", "As a test of the program alone, VASP made r²SCAN+rVV10 single points on the same structures for 1099 steps of smaller fragments without spin. Its barriers differed from our DFT code's by a mean 0.004 eV (0.6% of their mean size), and by at most 0.03."], "outcome": "The top is a saddle that was converged on DFT's forces, with a negative curvature along its mode. DFT relaxations from its two sides gave the structures before and after it. Those could stop at 0.05 eV/Å, so either may be a shelf and no true minimum.", "top_above_the_reactants_eV": {"rev-vdW-DF2": 0.49, "r²SCAN+rVV10": 0.53, "optB88-vdW": 0.53, "RPBE": 0.77, "range": "0.28 eV, 48% of their mean size (0.04 eV without RPBE)"}, "reaction_energy_eV": {"rev-vdW-DF2": 0.18, "r²SCAN+rVV10": 0.12, "optB88-vdW": 0.34, "RPBE": 0.55, "range": "0.43 eV, 145% of their mean size (0.22 eV without RPBE)", "signs": "agree"}, "rates": {"about": "By transition-state theory, at kT/h over the highest in free energy of the top and the two sides, with no tunnelling, diffusion or count of equivalent paths. Where two fragments meet, a constant is per site, and is to be multiplied by both coverages. The adsorbate's atoms vibrate harmonically on a rigid slab, with imaginary modes and those under 50 cm⁻¹ raised to that, which understates the entropy of what is loosely bound.", "°C": [200, 300, 400], "forward": {"rev-vdW-DF2_zero_point_change_to_the_top_eV": -0.03, "rev-vdW-DF2_prefactor_over_the_top_at_300_°C_per_s": "7.3e+11", "log10_rate_constant_per_s": {"rev-vdW-DF2": [7.0, 7.8, 8.4], "r²SCAN+rVV10": [6.6, 7.5, 8.1], "optB88-vdW": [6.6, 7.5, 8.1], "RPBE": [4.1, 5.4, 6.4], "range": [2.9, 2.4, 2.0], "range_without_RPBE": [0.4, 0.3, 0.3]}}, "backward": {"rev-vdW-DF2_zero_point_change_to_the_top_eV": 0.03, "rev-vdW-DF2_prefactor_over_the_top_at_300_°C_per_s": "1.2e+13", "log10_rate_constant_per_s": {"rev-vdW-DF2": [9.4, 10.1, 10.6], "r²SCAN+rVV10": [8.4, 9.3, 9.9], "optB88-vdW": [10.7, 11.2, 11.5], "RPBE": [10.4, 10.9, 11.3], "range": [2.3, 1.9, 1.6], "range_without_RPBE": [2.3, 1.9, 1.6]}}}, "in_rev-vdW-DF2": {"apart": {"Al(C2H5)(Cp)*": "Al to 2 Al and 2 Ru; C to 1 Ru (×4); C to 1 Al", "Al(Cp)*": "Al to 2 Al and 2 Ru; C to 1 Ru (×4)", "C2H5*": "C to 1 Al and 2 Ru; H to 1 Ru (×2); C to 1 Ru"}, "along_the_path": {"before": {"eV_against_the_top_on_the_structures_mesh": -0.29, "parting_Al1–C2_Å": 2.0, "bonded": "Al to 1 Al and 2 Ru; H to 1 Ru; C to 1 Ru (×4)"}, "top": {"eV_against_the_top_on_the_structures_mesh": 0.0, "parting_Al1–C2_Å": 2.5, "bonded": "Al to 1 Al and 2 Ru; C to 1 Ru (×5)"}, "after": {"eV_against_the_top_on_the_structures_mesh": -0.15, "parting_Al1–C2_Å": 3.07, "bonded": "Al to 1 Al and 2 Ru; C to 2 Ru; H to 1 Ru; C to 1 Ru (×4)"}}, "at_the_top": {"bonds_to_the_slab_Å": {"Al1–Ru(s)": [2.44, 2.45], "Al1–Al(s)": [2.56], "C2–Ru(s)": [2.25], "C9–Ru(s)": [2.23], "C11–Ru(s)": [2.32], "C15–Ru(s)": [2.34], "C17–Ru(s)": [2.23]}, "own_bonds_Å": {"Al1–C2": 2.5, "C2–C5": 1.54, "C9–C11": 1.43, "Al1–C13": 2.06, "C11–C13": 1.53, "C13–C15": 1.53, "C9–C17": 1.48, "C15–C17": 1.43}, "bader_charge_e": 0.15, "bader_charges_e": {"Al1": 1.61, "C2": -0.32, "C5": 0.01, "C9": -0.14, "C11": -0.14, "C13": -0.59, "C15": -0.14, "C17": -0.14}, "work_function_eV": {"clean": 4.91, "with_it": 4.03}, "d_band_centre_of_the_bonded_atoms_when_clean_eV": -0.83, "largest_move_of_a_slab_atom_Å": 0.2, "wavenumbers_cm-1": "115i 67 113 128 140 167 202 213 235 242 298 309 326 379 387 551 555 578 719 725 769 773 846 874 883 895 937 944 957 958 989 1031 1042 1132 1149 1191 1218 1289 1303 1349 1359 1361 1413 1429 2596 2834 2859 2889 2919 2958 3055 3062 3072 3078", "structure_Å": "Al1 0.00 0.00 1.83; C2 0.90 2.29 2.23; H3 1.55 3.20 2.08; H4 1.59 1.63 2.79; C5 -0.24 2.72 3.17; H6 -0.92 3.44 2.68; H7 0.14 3.17 4.10; H8 -0.89 1.87 3.47; C9 3.82 -1.77 2.20; H10 4.83 -1.81 2.60; C11 2.98 -0.62 2.30; H12 3.36 0.31 2.73; C13 1.55 -1.08 2.64; H14 1.46 -1.01 3.75; C15 1.59 -2.57 2.30; H16 0.83 -3.23 2.73; C17 2.96 -2.98 2.20; H18 3.32 -3.93 2.60; Al(s) 1.30 -0.88 -0.19; Ru(s) 0.44 1.68 0.11; Ru(s) -1.38 -0.91 0.01; Ru(s) 3.84 -0.87 0.16; Ru(s) 2.15 -3.29 0.15"}}, "doubts": ["Some of these results are doubtful; see the notes after them."], "notes_on_the_results": {"doubts": ["Al(C2H5)(Cp)* has a ring that lies on the slab, and holds its Al by only one carbon, so it's well on the way to splitting.", "Al(Cp)* has a ring that lies on the slab, and holds its Al by only one carbon, so it's well on the way to splitting."]}, "run_times": ["a search for a fragment's poses with the learned potential PET-MAD (82 atoms): 907 s on 16 vCPUs (Intel Xeon).", "a search for a step's saddles with the learned potential PET-MAD (82 atoms): 865 s on 16 vCPUs (AMD EPYC).", "rev-vdW-DF2 search for a saddle and its ends in our DFT code, with the learned potential PET-MAD choosing the steps (82 atoms): 565 s on 16 vCPUs (AMD EPYC).", "rev-vdW-DF2 relaxation of a slab in our DFT code (64 atoms): 22 s on 16 vCPUs (AMD EPYC).", "rev-vdW-DF2 single point on a slab in our DFT code, with a search for lower electronic states, 3 runs (64 to 82 atoms): 15 to 615 s each on 16 vCPUs (AMD EPYC, Intel Xeon).", "r²SCAN+rVV10 single point on a slab in our DFT code, with a search for lower electronic states, 2 runs (64 to 82 atoms): 101 to 202 s each on 16 vCPUs (AMD EPYC, Intel Xeon).", "optB88-vdW single point on a slab in our DFT code, with a search for lower electronic states, 2 runs (64 to 82 atoms): 29 to 43 s each on 16 vCPUs (AMD EPYC).", "RPBE single point on a slab in our DFT code, with a search for lower electronic states, 2 runs (64 to 82 atoms): 24 to 46 s each on 16 vCPUs (AMD EPYC).", "searches for saddles and their ends with a learned potential, and not DFT (82 atoms): 22 s on one shared H100.", "rev-vdW-DF2 force constants of an adsorbate by finite differences in our DFT code, 3 runs (82 atoms): 366 to 837 s each on 16 vCPUs (AMD EPYC, Intel Xeon)."]}